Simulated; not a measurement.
{"formula": "AgTe2Se4", "space_group": "P-1", "property": "orbital make-up of the electronic states", "method": {"name": "r²SCAN+rVV10, with Löwdin's projections of the states", "program": "our DFT code", "known_error": "In our tests on 61 crystals, our DFT code and VASP agreed within 0.05 eV on a centre and 1 point on a share nine times in ten, but another choice of orbitals often changes a share by 10 to 60% of itself, and typically moves a centre by 0.1 eV, or by 0.3 for an early metal's d and 0.7 for a metal's p."}, "notes": ["Our DFT code projects the states on free atoms' orbitals, made orthogonal by Löwdin's method, and our own script averages over energy, so counts and shares are approximate.", "A shell's centre is the mean energy of the middle 80% of its filled states, over all its element's atoms, and its marks are the means around their 10% and 90% points. Its count includes its share of the bonds, so a formally empty shell has one too.", "Energies are from the Fermi level, and states are counted down to −12 eV, or −17 for Te 5s, Te 5p and Se 4p. A shell may have gaps between its marks, so its centre is a mean and needn't be a level. Weight in a distant band can pull a mark far out, and the centre too.", "Densities of states are of both spins, and are converged to about 5%, except beside narrow peaks and in dips. Those at the Fermi level are averaged over about 0.1 eV, so beside a steep edge they take in its tail.", "The rest of the states lies in shells that aren't named, such as most elements' outer s, or in no orbital, as between the atoms. Most metals' empty p shells aren't projected on, so their neighbours' counts and shares take in part of that weight.", "These states are calculated without spin–orbit coupling, which would split Se 4p and Te 5p."], "values": {"filled_shells": {"Ag 4d": {"electrons_per_atom": 9.8, "centre_eV": -4.14, "lower_mark_eV": -5.2, "upper_mark_eV": -2.7}, "Te 5s": {"electrons_per_atom": 2.0, "centre_eV": -11.56, "lower_mark_eV": -14.9, "upper_mark_eV": -4.2}, "Te 5p": {"electrons_per_atom": 3.4, "centre_eV": null, "lower_mark_eV": null, "upper_mark_eV": -1.2}, "Se 4p": {"electrons_per_atom": 4.4, "centre_eV": -3.07, "lower_mark_eV": -6.0, "upper_mark_eV": -0.9}}, "states_at_the_fermi_level_per_eV_per_atom": 0.38, "mean_states_per_eV_per_atom_in_ranges_from_the_fermi_level": {"−1.5 to 0 eV": 0.52, "−0.3 to 0 eV": 0.41, "0 to 0.3 eV": 0.31, "0 to 1.5 eV": 0.36}, "shares_at_the_fermi_level_percent": {"Se 4p": 48, "Te 5p": 37, "Ag 4d": 5, "Te 5s": 2, "the rest": 8}, "states_at_the_fermi_level_per_eV_per_atom_of_its_element": {"Ag 4d": 0.14, "Te 5s": 0.025, "Te 5p": 0.49, "Se 4p": 0.32}}, "structure": {"cell": {"a": 4.094, "b": 6.833, "c": 7.122, "alpha": 71.03, "beta": 84.17, "gamma": 88.77}, "sites": [["Ag", "1a", 0, 0, 0], ["Te", "1e", 0.5, 0.5, 0], ["Te", "1g", 0, 0.5, 0.5], ["Se", "2i", 0.0303, 0.7393, 0.7496], ["Se", "2i", 0.4412, 0.7758, 0.2198]], "relaxed_in": "r²SCAN+rVV10", "starting_structure": "a calculated one from the Alexandria database"}, "ground_state": {"method": "r²SCAN+rVV10", "program": "our DFT code", "energy_above_hull_meV_per_atom": 65, "magnetic_order": "none"}, "notes_on_the_results": {"notes": ["Part of Te 5p lies far down, among the s bands, which pull its lower mark down to −9.3 eV, and can pull its centre too, which comes out at −4.33 eV, so neither is given as a value.", "Within 1.5 eV of the Fermi level the density of states, per eV and atom and averaged over about 0.1 eV, is highest (0.89) at +1.45 eV. Within 1.5 eV of the Fermi level it is lowest (0.14) at +0.55 eV."]}, "run_times": {"this_property": ["Our DFT code, r²SCAN+rVV10 single point with density of states (7 atoms, 324 k-points, 1,600-point k-mesh for the density of states): 56 s on 16 vCPUs (AMD EPYC)."]}}